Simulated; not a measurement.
{"material": "amorphous SiO₂/largely crystalline HfO₂ with an oxide layer of Be", "family": "dipole layers between amorphous silica and largely crystalline hafnia", "design": {"dopant": "Be", "codopant": null, "share": 50}, "added_cations_1e14_per_cm2": {"Be": 7.26}, "method": "Learned potentials made this structure. NEP89 quenched the two films, and PET-MAD relaxed them, and then, with every mass set to 25 u, melted the middle of the stack at 5000 K, held it at 3200 K for 4.5 ps, cooled it to 1400 K in 9 ps and then to 100 K, and relaxed it. r²SCAN at 500 eV (PAW, Γ point, dipole correction) then relaxed it for up to 12 steps, towards 0.12 eV/Å. Atoms tagged 0 stayed where the potentials put them, and those tagged 2 moved as one body. The undoped stacks' and crystalline oxides' values were calculated beforehand in the DFT code, with the same PAW files. A threshold shift is the vacuum step of a blank, which is the same stack with a layer of HfO₂, less this stack's.", "check_against_measurements": "This method missed its check: for six elements, differences between mean shifts were 0.32 V off, where 0.25 was allowed and predicting no change gives 0.44. That supports a large change's direction, and not its size. The other quantities are unchecked. No measured shift was compared for Be.", "limits": "There is no silicon channel, gate metal or fixed charge, and the layer was put at the interface by hand. The potentials have no explicit long-range electrostatics. PET-MAD's energies favour large dipoles more than r²SCAN's do, so it probably exaggerates differences between layers. The slab's free faces can set its gap. The melt's height is fixed by an assumed volume for each oxide, which the added thickness mostly repeats.", "note": "This is one small glass. Its step scatters from glass to glass by 0.6 to 1.2 V, depending on the layer, so only the mean of many is a prediction. A state's shares are as the DFT code divides it among the atoms, and another division would give other shares.", "zero_of_the_shifts": "The blank only adds HfO₂ to HfO₂, which should shift nothing, yet its vacuum step lies 0.26 ± 0.05 V from that of the stack with no layer, for an unknown cause. So the zero of these shifts is unsure by about that much, and those from the blank were mostly more negative than the measured ones.", "threshold_shift_of_all_cells_V": {"mean": 0.151, "standard_error": 0.078, "cells": 127, "mean_from_the_stack_with_no_layer": 0.411}, "r2SCAN": {"vacuum_step_hafnia_less_silica_eV": -1.701, "slab_gap_eV": 4.151, "highest_filled_state_shares": {"O": 0.92, "Si": 0.0, "Hf": 0.07, "Be": 0.01}, "lowest_empty_state_shares": {"O": 0.4, "Si": 0.0, "Hf": 0.6, "Be": 0.0}, "threshold_shift_V": 0.083, "largest_force_left_eV_per_angstrom": 0.063, "dopants": {"Be": {"effective_coordination_number": 3.34, "oxygen_bond_angstrom": 1.596, "share_of_its_oxygens_on_Si": 0.55, "share_of_its_oxygens_on_Hf": 0.64}}, "Si_O_Si_bridges": 39, "oxygens_on_one_Si": 18, "O_O_bonds": 0}, "structure_from_the_learned_potentials": {"cell_angstrom": [10.5, 10.5, 28.0], "elements": "O O O O Si O Si O O O O O Si O O Si Si Si O Si Si O O O Si O Si O O Si O O O Si O O O O O Si Si O O Si O O O O O Si Si O O O O O O Si Si O Si O O O Si Si O O Si O O Si O O Hf Hf O O O O O O O O O Hf Hf O Hf O Hf Hf Hf Hf O O Hf O Hf O O O O O O O O Hf Hf O Hf Hf Hf O O O Hf O O O O O O Hf O Hf O O O O O O Hf Hf O O O Hf O O O O Hf Hf O O Be O Be Be Be Be O O Be Be Be O O O", "tags": "1011000011011110101110010000111011011111000100010111010000001110010100101121121211222112121112222122121112122222112222212112111112122121111222121111111111111111", "positions_angstrom": [[0.68, 9.633, 14.276], [8.443, 6.073, 7.99], [2.691, 4.33, 12.688], [7.839, 5.475, 10.382], [9.724, 2.888, 8.472], [2.887, 0.908, 8.176], [4.263, 3.494, 7.144], [10.034, 6.24, 5.98], [0.981, 9.184, 10.15], [2.591, 0.589, 16.242], [4.219, 4.968, 6.477], [10.09, 6.62, 10.384], [3.243, 1.862, 9.458], [3.847, 8.669, 9.963], [10.298, 8.621, 12.27], [7.697, 0.242, 6.001], [0.417, 2.037, 10.921], [8.454, 5.959, 6.357], [7.682, 10.433, 12.348], [2.671, 5.89, 12.398], [6.743, 6.342, 11.191], [3.634, 6.554, 8.339], [2.22, 6.694, 6.174], [7.205, 7.841, 11.67], [1.938, 1.7, 7.09], [7.77, 4.581, 5.767], [6.352, 8.117, 6.261], [4.83, 7.526, 6.117], [4.055, 0.853, 10.45], [6.75, 9.428, 11.551], [4.498, 1.297, 14.404], [3.028, 2.708, 6.388], [8.921, 8.838, 9.184], [9.154, 5.708, 9.442], [8.655, 2.882, 7.284], [9.674, 1.988, 9.854], [2.548, 9.718, 12.032], [5.427, 6.532, 10.276], [1.9, 2.266, 10.307], [3.969, 0.165, 15.42], [7.491, 9.409, 8.644], [9.236, 10.458, 5.558], [0.541, 7.594, 8.075], [0.964, 9.702, 11.68], [6.641, 9.567, 5.529], [3.904, 3.24, 8.736], [10.012, 4.357, 9.106], [6.685, 9.823, 9.964], [6.643, 8.289, 7.844], [3.956, 7.045, 9.845], [9.565, 4.556, 15.254], [3.792, 6.666, 13.363], [7.672, 0.173, 7.635], [0.321, 0.659, 11.774], [0.144, 10.117, 7.843], [0.609, 8.67, 5.674], [5.844, 3.1, 6.973], [0.024, 8.908, 8.923], [0.727, 7.261, 6.475], [7.322, 1.73, 5.449], [9.875, 8.766, 13.934], [1.137, 6.428, 12.763], [2.9, 6.35, 10.861], [1.306, 0.767, 5.918], [0.179, 10.134, 6.212], [3.908, 9.844, 11.095], [0.671, 2.4, 7.89], [9.734, 7.204, 14.326], [3.73, 6.478, 6.741], [7.495, 7.1, 5.715], [5.187, 9.567, 12.042], [7.357, 3.101, 6.356], [6.328, 3.955, 14.446], [4.814, 1.854, 18.876], [7.415, 7.12, 22.123], [5.542, 5.869, 14.364], [7.541, 1.332, 14.608], [8.563, 1.87, 22.551], [1.496, 2.687, 14.482], [8.889, 3.621, 20.738], [6.323, 7.195, 17.252], [6.463, 5.38, 12.487], [3.312, 5.366, 22.548], [0.915, 3.617, 20.545], [0.876, 8.869, 22.503], [8.542, 0.496, 16.163], [5.905, 2.284, 15.485], [8.564, 8.868, 22.551], [8.767, 3.532, 17.873], [6.163, 3.622, 20.538], [1.483, 9.22, 16.095], [3.901, 3.698, 18.251], [0.975, 6.378, 17.269], [7.415, 3.62, 22.124], [3.318, 8.873, 22.547], [6.122, 8.871, 22.492], [4.754, 8.872, 21.017], [7.919, 2.752, 12.451], [10.006, 8.87, 21.029], [3.318, 1.87, 22.547], [10.494, 4.877, 18.436], [3.634, 3.62, 20.73], [2.737, 5.519, 17.738], [4.911, 8.925, 18.811], [10.407, 8.1, 16.67], [3.639, 7.12, 20.738], [0.025, 0.458, 16.496], [4.754, 1.872, 21.017], [7.418, 0.119, 22.124], [0.874, 1.871, 22.505], [10.006, 1.871, 21.03], [2.168, 3.618, 22.128], [5.914, 0.088, 18.364], [1.822, 7.31, 15.202], [8.887, 7.123, 20.732], [6.118, 5.371, 22.495], [2.168, 7.12, 22.128], [6.165, 7.118, 20.536], [0.917, 7.123, 20.544], [5.195, 0.323, 16.508], [3.638, 0.123, 20.731], [4.294, 6.681, 15.776], [8.55, 5.308, 16.26], [2.172, 0.12, 22.129], [3.52, 9.151, 15.07], [4.173, 7.086, 17.717], [8.782, 7.188, 18.129], [10.046, 2.324, 18.823], [4.691, 3.476, 16.544], [0.87, 5.374, 22.496], [7.418, 2.038, 17.143], [8.56, 5.373, 22.547], [4.752, 5.37, 21.019], [1.194, 2.106, 16.255], [6.122, 1.873, 22.491], [1.99, 2.998, 17.942], [4.906, 5.492, 18.902], [8.292, 7.523, 16.179], [2.355, 8.05, 17.625], [8.891, 0.12, 20.738], [0.916, 0.119, 20.548], [6.166, 0.119, 20.538], [7.154, 6.495, 18.84], [10.002, 5.373, 21.023], [0.518, 5.291, 15.45], [6.934, 7.062, 14.726], [0.722, 6.541, 14.365], [9.045, 4.452, 13.741], [9.311, 3.37, 12.671], [0.759, 3.469, 18.92], [7.274, 4.051, 13.141], [0.097, 7.034, 11.721], [7.598, 9.827, 17.444], [9.75, 3.082, 16.025], [3.333, 7.502, 14.768], [7.683, 1.296, 13.011], [1.601, 3.385, 13.143], [8.643, 9.336, 14.879], [7.468, 4.631, 18.699], [0.24, 3.163, 12.108]]}, "structure_after_r2SCAN": {"cell_angstrom": [10.5, 10.5, 28.0], "elements": "O O O O Si O Si O O O O O Si O O Si Si Si O Si Si O O O Si O Si O O Si O O O Si O O O O O Si Si O O Si O O O O O Si Si O O O O O O Si Si O Si O O O Si Si O O Si O O Si O O Hf Hf O O O O O O O O O Hf Hf O Hf O Hf Hf Hf Hf O O Hf O Hf O O O O O O O O Hf Hf O Hf Hf Hf O O O Hf O O O O O O Hf O Hf O O O O O O Hf Hf O O O Hf O O O O Hf Hf O O Be O Be Be Be Be O O Be Be Be O O O", "tags": "1011000011011110101110010000111011011111000100010111010000001110010100101121121211222112121112222122121112122222112222212112111112122121111222121111111111111111", "positions_angstrom": [[0.556, 9.717, 14.174], [8.443, 6.073, 7.99], [2.626, 4.378, 12.678], [7.821, 5.47, 10.37], [9.724, 2.888, 8.472], [2.887, 0.908, 8.176], [4.263, 3.494, 7.144], [10.034, 6.24, 5.98], [0.972, 9.21, 10.154], [2.48, 0.66, 16.136], [4.219, 4.968, 6.477], [10.057, 6.646, 10.351], [3.233, 1.868, 9.458], [3.828, 8.68, 9.959], [10.206, 8.669, 12.202], [7.697, 0.242, 6.001], [0.406, 2.059, 10.904], [8.454, 5.959, 6.357], [7.68, 10.424, 12.349], [2.591, 5.93, 12.345], [6.722, 6.351, 11.161], [3.634, 6.554, 8.339], [2.22, 6.694, 6.174], [7.2, 7.845, 11.64], [1.938, 1.7, 7.09], [7.77, 4.581, 5.767], [6.352, 8.117, 6.261], [4.83, 7.526, 6.117], [4.025, 0.857, 10.462], [6.738, 9.43, 11.537], [4.392, 1.369, 14.311], [3.028, 2.708, 6.388], [8.919, 8.842, 9.18], [9.139, 5.702, 9.434], [8.655, 2.882, 7.284], [9.659, 1.985, 9.845], [2.527, 9.709, 12.039], [5.403, 6.548, 10.261], [1.89, 2.292, 10.298], [3.862, 0.236, 15.32], [7.491, 9.409, 8.644], [9.236, 10.458, 5.558], [0.541, 7.594, 8.075], [0.94, 9.726, 11.691], [6.641, 9.567, 5.529], [3.904, 3.24, 8.736], [10.012, 4.357, 9.106], [6.68, 9.84, 9.958], [6.643, 8.289, 7.844], [3.933, 7.06, 9.834], [9.49, 4.618, 15.162], [3.707, 6.731, 13.286], [7.672, 0.173, 7.635], [0.33, 0.696, 11.771], [0.144, 10.117, 7.843], [0.609, 8.67, 5.674], [5.844, 3.1, 6.973], [0.024, 8.908, 8.923], [0.727, 7.261, 6.475], [7.322, 1.73, 5.449], [9.742, 8.846, 13.854], [1.062, 6.478, 12.701], [2.849, 6.355, 10.809], [1.306, 0.767, 5.918], [0.179, 10.134, 6.212], [3.885, 9.846, 11.098], [0.671, 2.4, 7.89], [9.623, 7.274, 14.224], [3.73, 6.478, 6.741], [7.495, 7.1, 5.715], [5.176, 9.566, 12.033], [7.357, 3.101, 6.356], [6.27, 4.008, 14.413], [4.665, 1.952, 18.793], [7.27, 7.211, 22.034], [5.429, 5.896, 14.286], [7.409, 1.358, 14.563], [8.418, 1.961, 22.462], [1.4, 2.75, 14.446], [8.744, 3.712, 20.649], [6.223, 7.318, 17.162], [6.401, 5.39, 12.442], [3.167, 5.457, 22.46], [0.77, 3.708, 20.456], [0.731, 8.96, 22.415], [8.42, 0.576, 16.135], [5.784, 2.353, 15.431], [8.419, 8.959, 22.462], [8.629, 3.653, 17.78], [6.018, 3.713, 20.45], [1.38, 9.289, 15.996], [3.757, 3.797, 18.164], [0.856, 6.462, 17.198], [7.27, 3.711, 22.036], [3.173, 8.964, 22.458], [5.977, 8.962, 22.403], [4.609, 8.963, 20.929], [7.853, 2.764, 12.425], [9.861, 8.961, 20.94], [3.172, 1.961, 22.458], [10.374, 4.965, 18.362], [3.489, 3.711, 20.641], [2.615, 5.601, 17.64], [4.768, 9.002, 18.734], [10.313, 8.15, 16.551], [3.494, 7.212, 20.649], [-0.097, 0.514, 16.423], [4.609, 1.963, 20.929], [7.273, 0.21, 22.035], [0.728, 1.962, 22.417], [9.861, 1.962, 20.941], [2.023, 3.71, 22.039], [5.744, 0.185, 18.302], [1.734, 7.399, 15.093], [8.742, 7.214, 20.644], [5.972, 5.462, 22.406], [2.023, 7.211, 22.04], [6.02, 7.21, 20.448], [0.772, 7.214, 20.455], [5.066, 0.396, 16.429], [3.492, 0.214, 20.642], [4.191, 6.734, 15.698], [8.47, 5.38, 16.163], [2.027, 0.21, 22.041], [3.434, 9.215, 14.986], [4.054, 7.168, 17.621], [8.694, 7.282, 18.021], [9.898, 2.422, 18.729], [4.548, 3.56, 16.458], [0.725, 5.465, 22.407], [7.285, 2.181, 17.046], [8.415, 5.464, 22.459], [4.606, 5.46, 20.931], [1.074, 2.158, 16.206], [5.977, 1.964, 22.402], [1.851, 3.08, 17.877], [4.772, 5.58, 18.81], [8.185, 7.554, 16.058], [2.236, 8.126, 17.536], [8.745, 0.211, 20.65], [0.771, 0.21, 20.46], [6.02, 0.21, 20.449], [7.054, 6.648, 18.76], [9.857, 5.464, 20.935], [0.424, 5.376, 15.363], [6.814, 7.091, 14.631], [0.63, 6.623, 14.287], [8.964, 4.51, 13.653], [9.238, 3.404, 12.599], [0.611, 3.554, 18.836], [7.212, 4.083, 13.111], [0.017, 7.091, 11.686], [7.468, 9.999, 17.468], [9.647, 3.16, 15.95], [3.247, 7.565, 14.683], [7.614, 1.312, 12.985], [1.521, 3.434, 13.106], [8.538, 9.391, 14.861], [7.374, 4.786, 18.632], [0.187, 3.199, 12.072]]}, "run_times": ["melt and quench of 2 cells with the learned potential PET-MAD, 64 runs (160 atoms): 2,552 to 5,423 s each on 4 vCPUs (AMD EPYC, Intel Xeon).", "r²SCAN relaxation, 127 runs (160 atoms): 100 to 763 s each on 16 vCPUs (AMD EPYC, Intel Xeon).", "HSE06 single point, 4 runs (160 atoms): 381 to 795 s each on 16 vCPUs (AMD EPYC, Intel Xeon)."]}